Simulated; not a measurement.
{"formula": "BaP2O6", "space_group": "P2_12_12_1", "property": "Raman spectrum", "method": {"name": "harmonic modes at Γ, from force constants, Born charges and Raman tensors by perturbation theory in r²SCAN, with Placzek's formula for a powder's areas at 532 nm and 300 K, off resonance", "program": "The DFT code, with our own scripts for the modes, their symmetries and their areas", "known_error": "In our tests on 40 insulators, half of 110 measured Raman lines were met within 1.4%, and nine in ten within 7%; the line of largest area was the one that is measured strongest in 8 of 10 crystals (whose spectra we took from memory), and no efficiency was set against a measured one."}, "notes": ["Strongest means of largest area. Widths aren't calculated, and a narrow line may stand taller.", "Only a few kinds of bond are examined in naming a mode's motion, so it may also stretch others.", "Polar modes are given at their transverse frequencies, with only the Raman area that is scattered within about 15 cm⁻¹ of those. Their longitudinal and oblique waves scatter at other frequencies, and are left out of the lines, the total and the shares.", "Stability away from Γ wasn't calculated.", "The remaining notes are on the crystal's structure and ground state.", "The gap in r²SCAN is typically 20 to 30% too narrow, by our tests."], "caution": "Some of these results are doubtful; see the notes after them.", "structure": {"cell": {"a": 4.511, "b": 8.35, "c": 13.434}, "sites": [["Ba", "4a", 0.0107, 0.0554, 0.124], ["P", "4a", 0.0368, 0.3234, 0.6536], ["P", "4a", 0.0412, 0.9711, 0.3952], ["O", "4a", -0.0003, 0.868, 0.7402], ["O", "4a", 0.0249, 0.882, 0.2994], ["O", "4a", 0.0309, 0.66, 0.8829], ["O", "4a", 0.0384, 0.3814, 0.0127], ["O", "4a", 0.1319, 0.6391, 0.1155], ["O", "4a", 0.1342, 0.9558, 0.9154]], "relaxed_in": "r²SCAN", "starting_structure": "a measured one from the Crystallography Open Database"}, "values": {"lines_allowed_by_symmetry": 105, "strongest_line_cm-1": 1157, "strongest_line_percent_of_area": 23, "strongest_line_efficiency_1e-9_per_cm_per_sr": 48, "total_efficiency_1e-9_per_cm_per_sr": 200, "lines": [{"frequency_cm-1": 33, "symmetry": "A", "area_percent_of_strongest": null, "kinetic_energy_and_motion": "Ba 51%, O 31%, P 18%"}, {"frequency_cm-1": 53, "symmetry": "B1", "area_percent_of_strongest": "<1", "kinetic_energy_and_motion": "Ba 57%, O 27%, P 16%"}, {"frequency_cm-1": 55, "symmetry": "A", "area_percent_of_strongest": 3, "kinetic_energy_and_motion": "Ba 62%, O 22%, P 15%"}, {"frequency_cm-1": 61, "symmetry": "B1", "area_percent_of_strongest": "<1", "kinetic_energy_and_motion": "Ba 64%, O 21%"}, {"frequency_cm-1": 65, "symmetry": "A", "area_percent_of_strongest": 1, "kinetic_energy_and_motion": "Ba 90%"}, {"frequency_cm-1": 66, "symmetry": "B2", "area_percent_of_strongest": "<1", "kinetic_energy_and_motion": "Ba 94%"}, {"frequency_cm-1": 73, "symmetry": "B3", "area_percent_of_strongest": "<1", "kinetic_energy_and_motion": "Ba 68%, O 24%"}, {"frequency_cm-1": 87, "symmetry": "B1", "area_percent_of_strongest": 15, "kinetic_energy_and_motion": "Ba 42%, O 36%, P 22%"}, {"frequency_cm-1": 90, "symmetry": "A", "area_percent_of_strongest": 2, "kinetic_energy_and_motion": "O 53%, P 38%"}, {"frequency_cm-1": 91, "symmetry": "B3", "area_percent_of_strongest": "<1", "kinetic_energy_and_motion": "Ba 48%, O 34%, P 18%"}, {"frequency_cm-1": 92, "symmetry": "B2", "area_percent_of_strongest": 1, "kinetic_energy_and_motion": "O 57%, P 35%"}, {"frequency_cm-1": 95, "symmetry": "B3", "area_percent_of_strongest": "<1", "kinetic_energy_and_motion": "Ba 54%, O 28%, P 18%"}, {"frequency_cm-1": 107, "symmetry": "B2", "area_percent_of_strongest": "<1", "kinetic_energy_and_motion": "Ba 45%, O 36%, P 20%"}, {"frequency_cm-1": 112, "symmetry": "B3", "area_percent_of_strongest": "<1", "kinetic_energy_and_motion": "O 62%, Ba 25%"}, {"frequency_cm-1": 114, "symmetry": "B2", "area_percent_of_strongest": "<1", "kinetic_energy_and_motion": "O 56%, P 33%"}, {"frequency_cm-1": 114, "symmetry": "B1", "area_percent_of_strongest": "<1", "kinetic_energy_and_motion": "O 44%, Ba 34%, P 23%"}, {"frequency_cm-1": 115, "symmetry": "A", "area_percent_of_strongest": 9, "kinetic_energy_and_motion": "O 46%, Ba 30%, P 24%"}, {"frequency_cm-1": 121, "symmetry": "B2", "area_percent_of_strongest": "<1", "kinetic_energy_and_motion": "Ba 88%"}, {"frequency_cm-1": 125, "symmetry": "B1", "area_percent_of_strongest": "<1", "kinetic_energy_and_motion": "O 45%, Ba 40%"}, {"frequency_cm-1": 129, "symmetry": "A", "area_percent_of_strongest": 3, "kinetic_energy_and_motion": "O 48%, Ba 36%, P 16%"}, {"frequency_cm-1": 129, "symmetry": "B3", "area_percent_of_strongest": "<1", "kinetic_energy_and_motion": "O 49%, P 32%, Ba 18%"}, {"frequency_cm-1": 138, "symmetry": "B1", "area_percent_of_strongest": "<1", "kinetic_energy_and_motion": "O 83%"}, {"frequency_cm-1": 141, "symmetry": "B3", "area_percent_of_strongest": "<1", "kinetic_energy_and_motion": "O 57%, Ba 29%"}, {"frequency_cm-1": 144, "symmetry": "A", "area_percent_of_strongest": 3, "kinetic_energy_and_motion": "O 77%, P 16%"}, {"frequency_cm-1": 149, "symmetry": "B2", "area_percent_of_strongest": 1, "kinetic_energy_and_motion": "O 91%"}, {"frequency_cm-1": 159, "symmetry": "A", "area_percent_of_strongest": "<1", "kinetic_energy_and_motion": "O 83%"}, {"frequency_cm-1": 159, "symmetry": "B2", "area_percent_of_strongest": "<1", "kinetic_energy_and_motion": "O 79%, P 18%"}, {"frequency_cm-1": 162, "symmetry": "B1", "area_percent_of_strongest": "<1", "kinetic_energy_and_motion": "O 81%"}, {"frequency_cm-1": 172, "symmetry": "B3", "area_percent_of_strongest": "<1", "kinetic_energy_and_motion": "O 78%"}, {"frequency_cm-1": 179, "symmetry": "B1", "area_percent_of_strongest": 3, "kinetic_energy_and_motion": "O 94%"}, {"frequency_cm-1": 181, "symmetry": "B3", "area_percent_of_strongest": "<1", "kinetic_energy_and_motion": "O 94%"}, {"frequency_cm-1": 188, "symmetry": "A", "area_percent_of_strongest": 3, "kinetic_energy_and_motion": "O 93%"}, {"frequency_cm-1": 188, "symmetry": "B2", "area_percent_of_strongest": 1, "kinetic_energy_and_motion": "O 94%"}, {"frequency_cm-1": 218, "symmetry": "A", "area_percent_of_strongest": 8, "kinetic_energy_and_motion": "O 90%"}, {"frequency_cm-1": 222, "symmetry": "B2", "area_percent_of_strongest": 5, "kinetic_energy_and_motion": "O 91%"}, {"frequency_cm-1": 223, "symmetry": "B3", "area_percent_of_strongest": "<1", "kinetic_energy_and_motion": "O 89%"}, {"frequency_cm-1": 232, "symmetry": "B1", "area_percent_of_strongest": 3, "kinetic_energy_and_motion": "O 90%"}, {"frequency_cm-1": 272, "symmetry": "B1", "area_percent_of_strongest": 14, "kinetic_energy_and_motion": "O 96%"}, {"frequency_cm-1": 273, "symmetry": "B3", "area_percent_of_strongest": "<1", "kinetic_energy_and_motion": "O 97%"}, {"frequency_cm-1": 277, "symmetry": "A", "area_percent_of_strongest": 1, "kinetic_energy_and_motion": "O 90%"}, {"frequency_cm-1": 282, "symmetry": "B2", "area_percent_of_strongest": "<1", "kinetic_energy_and_motion": "O 91%"}, {"frequency_cm-1": 286, "symmetry": "B3", "area_percent_of_strongest": "<1", "kinetic_energy_and_motion": "O 88%"}, {"frequency_cm-1": 293, "symmetry": "B1", "area_percent_of_strongest": 11, "kinetic_energy_and_motion": "O 88%"}, {"frequency_cm-1": 295, "symmetry": "A", "area_percent_of_strongest": "<1", "kinetic_energy_and_motion": "O 95%"}, {"frequency_cm-1": 301, "symmetry": "B2", "area_percent_of_strongest": 31, "kinetic_energy_and_motion": "O 95%"}, {"frequency_cm-1": 376, "symmetry": "A", "area_percent_of_strongest": 6, "kinetic_energy_and_motion": "O 81%, P 18%"}, {"frequency_cm-1": 377, "symmetry": "B2", "area_percent_of_strongest": "<1", "kinetic_energy_and_motion": "O 82%, P 18%"}, {"frequency_cm-1": 381, "symmetry": "B3", "area_percent_of_strongest": 4, "kinetic_energy_and_motion": "O 80%, P 20%"}, {"frequency_cm-1": 382, "symmetry": "B1", "area_percent_of_strongest": 2, "kinetic_energy_and_motion": "O 80%, P 20%"}, {"frequency_cm-1": 398, "symmetry": "A", "area_percent_of_strongest": 36, "kinetic_energy_and_motion": "O 86%"}, {"frequency_cm-1": 398, "symmetry": "B2", "area_percent_of_strongest": "<1", "kinetic_energy_and_motion": "O 85%"}, {"frequency_cm-1": 400, "symmetry": "B3", "area_percent_of_strongest": 3, "kinetic_energy_and_motion": "O 83%, P 17%"}, {"frequency_cm-1": 400, "symmetry": "B1", "area_percent_of_strongest": "<1", "kinetic_energy_and_motion": "O 82%, P 18%"}, {"frequency_cm-1": 426, "symmetry": "A", "area_percent_of_strongest": 2, "kinetic_energy_and_motion": "O 86%"}, {"frequency_cm-1": 428, "symmetry": "B2", "area_percent_of_strongest": "<1", "kinetic_energy_and_motion": "O 88%"}, {"frequency_cm-1": 429, "symmetry": "B3", "area_percent_of_strongest": 1, "kinetic_energy_and_motion": "O 85%"}, {"frequency_cm-1": 430, "symmetry": "B1", "area_percent_of_strongest": 1, "kinetic_energy_and_motion": "O 88%"}, {"frequency_cm-1": 480, "symmetry": "B2", "area_percent_of_strongest": "<1", "kinetic_energy_and_motion": "O 79%, P 21%"}, {"frequency_cm-1": 481, "symmetry": "A", "area_percent_of_strongest": 9, "kinetic_energy_and_motion": "O 80%, P 20%"}, {"frequency_cm-1": 490, "symmetry": "B1", "area_percent_of_strongest": "<1", "kinetic_energy_and_motion": "O 60%, P 40%"}, {"frequency_cm-1": 492, "symmetry": "B3", "area_percent_of_strongest": "<1", "kinetic_energy_and_motion": "O 67%, P 33%"}, {"frequency_cm-1": 494, "symmetry": "B2", "area_percent_of_strongest": "<1", "kinetic_energy_and_motion": "O 61%, P 38%"}, {"frequency_cm-1": 495, "symmetry": "A", "area_percent_of_strongest": 2, "kinetic_energy_and_motion": "O 61%, P 39%"}, {"frequency_cm-1": 498, "symmetry": "B1", "area_percent_of_strongest": "<1", "kinetic_energy_and_motion": "O 84%, P 16%"}, {"frequency_cm-1": 502, "symmetry": "B3", "area_percent_of_strongest": 1, "kinetic_energy_and_motion": "O 80%, P 20%"}, {"frequency_cm-1": 547, "symmetry": "B2", "area_percent_of_strongest": 1, "kinetic_energy_and_motion": "O 67%, P 33%"}, {"frequency_cm-1": 548, "symmetry": "A", "area_percent_of_strongest": 6, "kinetic_energy_and_motion": "O 68%, P 32%"}, {"frequency_cm-1": 555, "symmetry": "B3", "area_percent_of_strongest": "<1", "kinetic_energy_and_motion": "O 68%, P 32%"}, {"frequency_cm-1": 555, "symmetry": "B1", "area_percent_of_strongest": "<1", "kinetic_energy_and_motion": "O 68%, P 32%"}, {"frequency_cm-1": 597, "symmetry": "B2", "area_percent_of_strongest": "<1", "kinetic_energy_and_motion": "O 62%, P 38%"}, {"frequency_cm-1": 597, "symmetry": "A", "area_percent_of_strongest": "<1", "kinetic_energy_and_motion": "O 61%, P 38%"}, {"frequency_cm-1": 599, "symmetry": "B1", "area_percent_of_strongest": "<1", "kinetic_energy_and_motion": "O 62%, P 38%"}, {"frequency_cm-1": 602, "symmetry": "B3", "area_percent_of_strongest": "<1", "kinetic_energy_and_motion": "O 60%, P 40%"}, {"frequency_cm-1": 673, "symmetry": "B1", "area_percent_of_strongest": "<1", "kinetic_energy_and_motion": "O 68%, P 32%"}, {"frequency_cm-1": 682, "symmetry": "B3", "area_percent_of_strongest": "<1", "kinetic_energy_and_motion": "O 72%, P 28%"}, {"frequency_cm-1": 684, "symmetry": "A", "area_percent_of_strongest": 93, "kinetic_energy_and_motion": "O 71%, P 29%"}, {"frequency_cm-1": 685, "symmetry": "B2", "area_percent_of_strongest": "<1", "kinetic_energy_and_motion": "O 69%, P 31%"}, {"frequency_cm-1": 759, "symmetry": "A", "area_percent_of_strongest": "<1", "kinetic_energy_and_motion": "P 63%, O 37%; stretches P–O"}, {"frequency_cm-1": 764, "symmetry": "B1", "area_percent_of_strongest": "<1", "kinetic_energy_and_motion": "P 62%, O 38%; stretches P–O"}, {"frequency_cm-1": 764, "symmetry": "B3", "area_percent_of_strongest": "<1", "kinetic_energy_and_motion": "P 61%, O 39%; stretches P–O"}, {"frequency_cm-1": 765, "symmetry": "B2", "area_percent_of_strongest": "<1", "kinetic_energy_and_motion": "P 62%, O 38%; stretches P–O"}, {"frequency_cm-1": 851, "symmetry": "A", "area_percent_of_strongest": 2, "kinetic_energy_and_motion": "O 87%; stretches P–O"}, {"frequency_cm-1": 851, "symmetry": "B1", "area_percent_of_strongest": "<1", "kinetic_energy_and_motion": "O 87%; stretches P–O"}, {"frequency_cm-1": 851, "symmetry": "B2", "area_percent_of_strongest": "<1", "kinetic_energy_and_motion": "O 87%; stretches P–O"}, {"frequency_cm-1": 851, "symmetry": "B3", "area_percent_of_strongest": "<1", "kinetic_energy_and_motion": "O 88%; stretches P–O"}, {"frequency_cm-1": 1005, "symmetry": "A", "area_percent_of_strongest": 2, "kinetic_energy_and_motion": "O 92%; stretches P–O"}, {"frequency_cm-1": 1007, "symmetry": "B2", "area_percent_of_strongest": "<1", "kinetic_energy_and_motion": "O 93%; stretches P–O"}, {"frequency_cm-1": 1012, "symmetry": "B1", "area_percent_of_strongest": "<1", "kinetic_energy_and_motion": "O 94%; stretches P–O"}, {"frequency_cm-1": 1013, "symmetry": "B3", "area_percent_of_strongest": "<1", "kinetic_energy_and_motion": "O 95%; stretches P–O"}, {"frequency_cm-1": 1078, "symmetry": "A", "area_percent_of_strongest": 3, "kinetic_energy_and_motion": "O 77%, P 23%; stretches P–O"}, {"frequency_cm-1": 1082, "symmetry": "B2", "area_percent_of_strongest": "<1", "kinetic_energy_and_motion": "O 75%, P 25%; stretches P–O"}, {"frequency_cm-1": 1082, "symmetry": "B1", "area_percent_of_strongest": "<1", "kinetic_energy_and_motion": "O 73%, P 27%; stretches P–O"}, {"frequency_cm-1": 1093, "symmetry": "B3", "area_percent_of_strongest": 3, "kinetic_energy_and_motion": "O 71%, P 29%; stretches P–O"}, {"frequency_cm-1": 1151, "symmetry": "B1", "area_percent_of_strongest": "<1", "kinetic_energy_and_motion": "O 70%, P 30%; stretches P–O"}, {"frequency_cm-1": 1153, "symmetry": "B2", "area_percent_of_strongest": "<1", "kinetic_energy_and_motion": "O 70%, P 30%; stretches P–O"}, {"frequency_cm-1": 1157, "symmetry": "A", "area_percent_of_strongest": 100, "kinetic_energy_and_motion": "O 70%, P 30%; stretches P–O"}, {"frequency_cm-1": 1159, "symmetry": "B3", "area_percent_of_strongest": 1, "kinetic_energy_and_motion": "O 69%, P 31%; stretches P–O"}, {"frequency_cm-1": 1239, "symmetry": "B1", "area_percent_of_strongest": "<1", "kinetic_energy_and_motion": "O 55%, P 45%; stretches P–O"}, {"frequency_cm-1": 1247, "symmetry": "A", "area_percent_of_strongest": 5, "kinetic_energy_and_motion": "O 55%, P 45%; stretches P–O"}, {"frequency_cm-1": 1250, "symmetry": "B3", "area_percent_of_strongest": "<1", "kinetic_energy_and_motion": "O 55%, P 45%; stretches P–O"}, {"frequency_cm-1": 1260, "symmetry": "B2", "area_percent_of_strongest": "<1", "kinetic_energy_and_motion": "O 55%, P 45%; stretches P–O"}, {"frequency_cm-1": 1278, "symmetry": "A", "area_percent_of_strongest": 7, "kinetic_energy_and_motion": "O 53%, P 47%; stretches P–O"}, {"frequency_cm-1": 1287, "symmetry": "B2", "area_percent_of_strongest": "<1", "kinetic_energy_and_motion": "O 53%, P 47%; stretches P–O"}, {"frequency_cm-1": 1301, "symmetry": "B1", "area_percent_of_strongest": "<1", "kinetic_energy_and_motion": "O 54%, P 46%; stretches P–O"}, {"frequency_cm-1": 1334, "symmetry": "B3", "area_percent_of_strongest": "<1", "kinetic_energy_and_motion": "O 54%, P 46%; stretches P–O"}], "optical_modes_by_where_symmetry_allows_them": {"Raman": "27A", "Raman and infrared": "26B1 + 26B2 + 26B3"}, "mean_electronic_permittivity": 2.66}, "ground_state": {"method": "r²SCAN", "program": "dft", "energy_above_hull_meV_per_atom": 0, "magnetic_order": "none"}, "notes_on_the_results": {"notes": ["Its lines under 50 cm⁻¹ aren't counted among the strongest, in the shares or in the efficiencies. They lie close to the laser's own line, and their areas go nearly as the inverse square of an unsure frequency. As calculated, and in percent of the strongest line above 50 cm⁻¹, the area is 9 at 33 cm⁻¹.", "The line at 684 cm⁻¹ is 93% as strong as the strongest, so a small error could make them change places.", "In the vibration at 1157 cm⁻¹, with the largest move of an atom taken as 0.1 Å, the first-order changes of length include −0.06 to +0.13 Å for P–O (1.48 to 1.64 Å long, and changing most at 1.48) and −0.08 to +0.01 Å for Ba–O (2.77 to 3.11 Å long, and changing most at 2.82).", "For the three strongest lines above 50 cm⁻¹, the sites with at least 15% of the kinetic energy are: O3 (20%), O4 (17%), P2 (17%), O2 (16%) and O1 (16%) in the A line at 1157 cm⁻¹; O6 (25%), O5 (20%) and P1 (16%) in the A line at 684 cm⁻¹; O3 (34%) and O4 (16%) in the A line at 398 cm⁻¹. An element's sites are numbered in the structure's order."]}, "run_times": {"this_property": ["r²SCAN DFPT Γ-point phonons, permittivity and Born charges with their ground state (36 atoms, 24 k-points, further k-points of its own for the field's response): 4.1 min on 16 vCPUs (AMD EPYC).", "r²SCAN DFPT Raman tensors and χ⁽²⁾ with their ground state (36 atoms, 6 k-points, 48-point k-mesh for the density and further k-points of its own for the field's response): 87 s on 16 vCPUs (AMD EPYC).", "Together these used 89 vCPU-minutes."]}}